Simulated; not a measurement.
{"series": "Responses to fields and strains: ZrO2 with 2n Sc on cation sites and n Mo on cation sites, in a cell of 32 formula units, stress-free", "what_changes": "the number n", "about": "These values are gathered from the members' own records, and the series may have further members that aren't given here. A pair of members is compared in the methods that have both. The methods disagree on it if two put it in opposite orders, each by more than any stated margin, and it's otherwise too close to tell if one is within that margin. Signs are counted likewise. A percentage is null where the mean size is within the margin. Agreement between methods doesn't show that they're right.", "quantities": [{"quantity": "the polar phase's mean static permittivity", "methods_and_checks": ["DFT, for one domain at 0 K, from structures that the learned potential PET-MAD proposed. Each functional has its own relaxations. Against measurements, the static permittivity of stress-free cells in r²SCAN+rVV10 had errors of −31 to +145% (8 values) in HfO2 and its alloys and −11 to +27% (6 values) in ZrO2 and its alloys."], "members": [{"member": "n = 0 (Zr32O64)", "r²SCAN+rVV10": 25.0, "r²SCAN": 25.8, "PBEsol": 26.4, "LDA": 24.5, "HSE06": 24.8}, {"member": "n = 1 (Zr29Sc2MoO64)", "r²SCAN+rVV10": 26.3, "r²SCAN": 27.8, "PBEsol": 27.7, "LDA": 25.6, "HSE06": 26.1}, {"member": "n = 2 (Zr26Sc4Mo2O64)", "r²SCAN+rVV10": 26.5, "r²SCAN": 27.9, "PBEsol": 28.0, "LDA": 26.0, "HSE06": 26.9}], "agreement": {"margin": 0.3, "all methods": {"on_each_member's_sign": {"agree": 3, "disagree": 0}, "on_each_pair's_order": {"agree": 2, "disagree": 0, "too_close_to_tell": 1}}, "r²SCAN against r²SCAN+rVV10": {"on_each_member's_sign": {"agree": 3, "disagree": 0}, "on_each_pair's_order": {"agree": 2, "disagree": 0, "too_close_to_tell": 1}, "mean_difference": 1.23, "mean_absolute_difference_as_percent_of_the_mean_size": 4.8, "mean_absolute_difference_in_changes_between_members_as_percent_of_their_mean_size": 46.7}, "PBEsol against r²SCAN+rVV10": {"on_each_member's_sign": {"agree": 3, "disagree": 0}, "on_each_pair's_order": {"agree": 2, "disagree": 0, "too_close_to_tell": 1}, "mean_difference": 1.43, "mean_absolute_difference_as_percent_of_the_mean_size": 5.5, "mean_absolute_difference_in_changes_between_members_as_percent_of_their_mean_size": 6.7}, "LDA against r²SCAN+rVV10": {"on_each_member's_sign": {"agree": 3, "disagree": 0}, "on_each_pair's_order": {"agree": 2, "disagree": 0, "too_close_to_tell": 1}, "mean_difference": -0.567, "mean_absolute_difference_as_percent_of_the_mean_size": 2.2, "mean_absolute_difference_in_changes_between_members_as_percent_of_their_mean_size": 13.3}, "HSE06 against r²SCAN+rVV10": {"on_each_member's_sign": {"agree": 3, "disagree": 0}, "on_each_pair's_order": {"agree": 2, "disagree": 0, "too_close_to_tell": 1}, "mean_difference": 0.0, "mean_absolute_difference_as_percent_of_the_mean_size": 1.0, "mean_absolute_difference_in_changes_between_members_as_percent_of_their_mean_size": 40.0}}}, {"quantity": "the polar phase's e33, in C/m²", "methods_and_checks": ["DFT, for one domain at 0 K, from structures that the learned potential PET-MAD proposed. Each functional has its own relaxations. Signs are for an axis along the polarisation, as counted from the fluorite structure. This quantity wasn't checked against measurements in HfO2 or ZrO2."], "members": [{"member": "n = 0 (Zr32O64)", "r²SCAN+rVV10": -1.66, "r²SCAN": -1.48, "PBEsol": -1.56, "LDA": -1.78, "HSE06": -1.41}, {"member": "n = 1 (Zr29Sc2MoO64)", "r²SCAN+rVV10": -1.9, "r²SCAN": -2.04, "PBEsol": -1.78, "LDA": -1.89, "HSE06": -1.64}, {"member": "n = 2 (Zr26Sc4Mo2O64)", "r²SCAN+rVV10": -2.0, "r²SCAN": -2.1, "PBEsol": -1.88, "LDA": -2.0, "HSE06": -1.97}], "agreement": {"margin": 0.015, "all methods": {"on_each_member's_sign": {"agree": 3, "disagree": 0}, "on_each_pair's_order": {"agree": 3, "disagree": 0}}, "r²SCAN against r²SCAN+rVV10": {"on_each_member's_sign": {"agree": 3, "disagree": 0}, "on_each_pair's_order": {"agree": 3, "disagree": 0}, "mean_difference": -0.02, "mean_absolute_difference_as_percent_of_the_mean_size": 7.6, "mean_absolute_difference_in_changes_between_members_as_percent_of_their_mean_size": 94.1}, "PBEsol against r²SCAN+rVV10": {"on_each_member's_sign": {"agree": 3, "disagree": 0}, "on_each_pair's_order": {"agree": 3, "disagree": 0}, "mean_difference": 0.113, "mean_absolute_difference_as_percent_of_the_mean_size": 6.1, "mean_absolute_difference_in_changes_between_members_as_percent_of_their_mean_size": 5.9}, "LDA against r²SCAN+rVV10": {"on_each_member's_sign": {"agree": 3, "disagree": 0}, "on_each_pair's_order": {"agree": 3, "disagree": 0}, "mean_difference": -0.0367, "mean_absolute_difference_as_percent_of_the_mean_size": 2.3, "mean_absolute_difference_in_changes_between_members_as_percent_of_their_mean_size": 38.2}, "HSE06 against r²SCAN+rVV10": {"on_each_member's_sign": {"agree": 3, "disagree": 0}, "on_each_pair's_order": {"agree": 3, "disagree": 0}, "mean_difference": 0.18, "mean_absolute_difference_as_percent_of_the_mean_size": 9.7, "mean_absolute_difference_in_changes_between_members_as_percent_of_their_mean_size": 67.6}}}, {"quantity": "the polar phase's d33 with its plane clamped, in pm/V", "methods_and_checks": ["DFT, for one domain at 0 K, from structures that the learned potential PET-MAD proposed. Each functional has its own relaxations. Signs are for an axis along the polarisation, as counted from the fluorite structure. This quantity wasn't checked against measurements in HfO2 or ZrO2."], "members": [{"member": "n = 0 (Zr32O64)", "r²SCAN+rVV10": -4.43, "r²SCAN": -3.9, "PBEsol": -4.29, "LDA": -4.76, "HSE06": -3.56}, {"member": "n = 1 (Zr29Sc2MoO64)", "r²SCAN+rVV10": -5.23, "r²SCAN": -5.7, "PBEsol": -5.04, "LDA": -5.18, "HSE06": -4.39}, {"member": "n = 2 (Zr26Sc4Mo2O64)", "note": "Its own record lists a doubt. The polar phase's softest strain has a modulus of 71 GPa in r²SCAN+rVV10, 59 GPa in r²SCAN, 67 GPa in PBEsol, 80 GPa in LDA and 43 GPa in HSE06, so the constants d that involve it are uncertain.", "r²SCAN+rVV10": -5.64, "r²SCAN": -6.08, "PBEsol": -5.46, "LDA": -5.61, "HSE06": -5.81}], "agreement": {"margin": 0.05, "all methods": {"on_each_member's_sign": {"agree": 3, "disagree": 0}, "on_each_pair's_order": {"agree": 3, "disagree": 0}}, "r²SCAN against r²SCAN+rVV10": {"on_each_member's_sign": {"agree": 3, "disagree": 0}, "on_each_pair's_order": {"agree": 3, "disagree": 0}, "mean_difference": -0.127, "mean_absolute_difference_as_percent_of_the_mean_size": 9.4, "mean_absolute_difference_in_changes_between_members_as_percent_of_their_mean_size": 82.6}, "PBEsol against r²SCAN+rVV10": {"on_each_member's_sign": {"agree": 3, "disagree": 0}, "on_each_pair's_order": {"agree": 3, "disagree": 0}, "mean_difference": 0.17, "mean_absolute_difference_as_percent_of_the_mean_size": 3.3, "mean_absolute_difference_in_changes_between_members_as_percent_of_their_mean_size": 4.1}, "LDA against r²SCAN+rVV10": {"on_each_member's_sign": {"agree": 3, "disagree": 0}, "on_each_pair's_order": {"agree": 3, "disagree": 0}, "mean_difference": -0.0833, "mean_absolute_difference_as_percent_of_the_mean_size": 2.7, "mean_absolute_difference_in_changes_between_members_as_percent_of_their_mean_size": 31.4}, "HSE06 against r²SCAN+rVV10": {"on_each_member's_sign": {"agree": 3, "disagree": 0}, "on_each_pair's_order": {"agree": 3, "disagree": 0}, "mean_difference": 0.513, "mean_absolute_difference_as_percent_of_the_mean_size": 12.3, "mean_absolute_difference_in_changes_between_members_as_percent_of_their_mean_size": 86.0}}}, {"quantity": "the tetragonal phase's mean static permittivity", "methods_and_checks": ["DFT, for one domain at 0 K, from structures that the learned potential PET-MAD proposed. Each functional has its own relaxations. Against measurements, the static permittivity of stress-free cells in r²SCAN+rVV10 had errors of −31 to +145% (8 values) in HfO2 and its alloys and −11 to +27% (6 values) in ZrO2 and its alloys."], "members": [{"member": "n = 0 (Zr32O64)", "r²SCAN+rVV10": 48.7, "r²SCAN": 56.8, "PBEsol": 51.5, "LDA": 40.2, "HSE06": 52.3}, {"member": "n = 1 (Zr29Sc2MoO64)", "r²SCAN+rVV10": 42.7, "r²SCAN": 47.8, "PBEsol": 45.9, "LDA": 37.7, "HSE06": 44.7}, {"member": "n = 2 (Zr26Sc4Mo2O64)", "r²SCAN+rVV10": 36.9, "r²SCAN": 40.7, "PBEsol": 39.5, "LDA": 33.7, "HSE06": 38.6}], "agreement": {"margin": 0.4, "all methods": {"on_each_member's_sign": {"agree": 3, "disagree": 0}, "on_each_pair's_order": {"agree": 3, "disagree": 0}}, "r²SCAN against r²SCAN+rVV10": {"on_each_member's_sign": {"agree": 3, "disagree": 0}, "on_each_pair's_order": {"agree": 3, "disagree": 0}, "mean_difference": 5.67, "mean_absolute_difference_as_percent_of_the_mean_size": 13.3, "mean_absolute_difference_in_changes_between_members_as_percent_of_their_mean_size": 36.4}, "PBEsol against r²SCAN+rVV10": {"on_each_member's_sign": {"agree": 3, "disagree": 0}, "on_each_pair's_order": {"agree": 3, "disagree": 0}, "mean_difference": 2.87, "mean_absolute_difference_as_percent_of_the_mean_size": 6.7, "mean_absolute_difference_in_changes_between_members_as_percent_of_their_mean_size": 5.1}, "LDA against r²SCAN+rVV10": {"on_each_member's_sign": {"agree": 3, "disagree": 0}, "on_each_pair's_order": {"agree": 3, "disagree": 0}, "mean_difference": -5.57, "mean_absolute_difference_as_percent_of_the_mean_size": 13.0, "mean_absolute_difference_in_changes_between_members_as_percent_of_their_mean_size": 44.9}, "HSE06 against r²SCAN+rVV10": {"on_each_member's_sign": {"agree": 3, "disagree": 0}, "on_each_pair's_order": {"agree": 3, "disagree": 0}, "mean_difference": 2.43, "mean_absolute_difference_as_percent_of_the_mean_size": 5.7, "mean_absolute_difference_in_changes_between_members_as_percent_of_their_mean_size": 16.1}}}, {"quantity": "the monoclinic phase's mean static permittivity", "methods_and_checks": ["DFT, for one domain at 0 K, from structures that the learned potential PET-MAD proposed. Each functional has its own relaxations. Against measurements, the static permittivity of stress-free cells in r²SCAN+rVV10 had errors of −31 to +145% (8 values) in HfO2 and its alloys and −11 to +27% (6 values) in ZrO2 and its alloys."], "members": [{"member": "n = 0 (Zr32O64)", "r²SCAN+rVV10": 19.8, "r²SCAN": 20.1, "PBEsol": 20.6, "LDA": 19.5, "HSE06": 19.2}, {"member": "n = 1 (Zr29Sc2MoO64)", "r²SCAN+rVV10": 20.4, "r²SCAN": 20.7, "PBEsol": 21.3, "LDA": 20.1, "HSE06": 19.9}, {"member": "n = 2 (Zr26Sc4Mo2O64)", "r²SCAN+rVV10": 21.2, "r²SCAN": 21.6, "PBEsol": 22.2, "LDA": 20.9, "HSE06": 20.9}], "agreement": {"margin": 0.2, "all methods": {"on_each_member's_sign": {"agree": 3, "disagree": 0}, "on_each_pair's_order": {"agree": 3, "disagree": 0}}, "r²SCAN against r²SCAN+rVV10": {"on_each_member's_sign": {"agree": 3, "disagree": 0}, "on_each_pair's_order": {"agree": 3, "disagree": 0}, "mean_difference": 0.333, "mean_absolute_difference_as_percent_of_the_mean_size": 1.6, "mean_absolute_difference_in_changes_between_members_as_percent_of_their_mean_size": 7.1}, "PBEsol against r²SCAN+rVV10": {"on_each_member's_sign": {"agree": 3, "disagree": 0}, "on_each_pair's_order": {"agree": 3, "disagree": 0}, "mean_difference": 0.9, "mean_absolute_difference_as_percent_of_the_mean_size": 4.4, "mean_absolute_difference_in_changes_between_members_as_percent_of_their_mean_size": 14.3}, "LDA against r²SCAN+rVV10": {"on_each_member's_sign": {"agree": 3, "disagree": 0}, "on_each_pair's_order": {"agree": 3, "disagree": 0}, "mean_difference": -0.3, "mean_absolute_difference_as_percent_of_the_mean_size": 1.5, "mean_absolute_difference_in_changes_between_members_as_percent_of_their_mean_size": 0.0}, "HSE06 against r²SCAN+rVV10": {"on_each_member's_sign": {"agree": 3, "disagree": 0}, "on_each_pair's_order": {"agree": 3, "disagree": 0}, "mean_difference": -0.467, "mean_absolute_difference_as_percent_of_the_mean_size": 2.3, "mean_absolute_difference_in_changes_between_members_as_percent_of_their_mean_size": 21.4}}}]}